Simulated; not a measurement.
{"formula": "SrLuCuSeS2", "space_group": "Cmcm", "property": "relaxed structure and formation energy", "method": {"name": "r²SCAN", "program": "dft", "known_error": "On compounds other than oxides and halides in our tests, it missed measured formation enthalpies by 0.06 eV per atom and volumes by 1.6% on average. Its competing phases and elements may have used any of our builds. Put on one zero, their energies agreed within 0.13 meV per atom in nine of ten, but about one magnetic run in fifty ended in another state."}, "notes": ["A learned potential took the relaxation's first steps, and DFT finished it. No distortion of lower symmetry was looked for, except any that an order of spins or orbitals brings, so the crystal may be unstable against one.", "The hull is built from a list of measured and predicted phases of these elements, in the same method. Most of those were relaxed by a learned potential and then loosely by DFT, which in a few left the potential's cell as it was.", "In our tests the cohesive energies of 22 transition metals missed by 0.4 eV per atom on average, and a compound carries its elements' errors in proportion.", "Our list of phases has no other structure of this formula, so none was compared.", "r²SCAN puts Cu's and Ag's filled d levels too high, so such a compound's gap is typically 0.6 to 1.1 eV too narrow, and can close."], "values": {"formation_energy_eV_per_atom": -1.845, "energy_above_hull_meV_per_atom": 19, "cohesive_energy_eV_per_atom": 4.92, "band_gap_eV": 1.49, "gap_is_direct": false, "least_direct_gap_eV": 1.59, "density_g_per_cm3": 5.81, "volume_Å3_per_atom": 22.36, "magnetic_order": "none", "dimensions_of_bonding": 3, "is_polar": false, "nearest_neighbours_Å": {"Cu–S": 2.3, "Cu–Se": 2.46, "Lu–S": 2.7, "Sr–S": 3.07}, "neighbours": {"Sr": "6 S (4 at 3.07 and 2 at 3.72 Å), 2 Se at 3.07 Å and 2 Cu at 3.40 Å", "Lu": "4 S at 2.70 Å, 2 Se at 2.80 Å and 4 Cu at 3.26 Å [LuS₄Se₂ octahedron, angles 87 to 93°]", "Cu": "2 S at 2.30 Å, 2 Se at 2.46 Å and 4 Lu at 3.26 Å [CuS₂Se₂ tetrahedron]", "Se": "2 Cu at 2.46 Å (106° apart), 2 Lu at 2.80 Å and 2 Sr at 3.07 Å", "S": "1 Cu at 2.30 Å, 2 Lu at 2.70 Å and 3 Sr (2 at 3.07 and 1 at 3.72 Å)"}, "shortest_distances_of_other_pairs_Å": {"Sr–Sr": 3.93, "Lu–Lu": 3.93, "Cu–Cu": 3.93}, "lowest_mixture_of_other_formulas": [{"formula": "SrLuCuS3", "space_group": "Cmcm", "share_of_atoms": 0.667, "formation_energy_eV_per_atom": -1.921, "structure_is_from": "the Materials Project"}, {"formula": "SrLuCuSe3", "space_group": "Cmcm", "share_of_atoms": 0.333, "formation_energy_eV_per_atom": -1.752, "structure_is_from": "the Materials Project"}], "energy_above_that_mixture_meV_per_atom": 19}, "structure": {"cell": {"a": 3.928, "b": 13.254, "c": 10.308}, "sites": [["Sr", "4c", 0, 0.238, 0.25], ["Lu", "4a", 0, 0, 0], ["Cu", "4c", 0, 0.5286, 0.25], ["Se", "4c", 0, 0.9164, 0.25], ["S", "8f", 0, 0.3702, 0.5683]], "relaxed_in": "r²SCAN", "before_relaxation": {"source": "a calculated one from the Open Quantum Materials Database", "space_group": "Cmcm", "cell": {"a": 3.934, "b": 13.296, "c": 10.334}, "sites": [["Sr", "4c", 0, 0.237, 0.25], ["Lu", "4a", 0, 0, 0], ["Cu", "4c", 0, 0.5294, 0.25], ["Se", "4c", 0, 0.9158, 0.25], ["S", "8f", 0, 0.3698, 0.5669]]}}, "notes_on_the_results": {"notes": ["Through its 2 Se and 6 S, Sr shares faces with 2 Sr, edges with 4 Sr, 6 Lu and 3 Cu, and corners with 4 Lu and 4 Cu. Through its 2 Se and 4 S, Lu shares edges with 6 Sr, 2 Lu and 4 Cu, and corners with 4 Sr and 2 Lu (Lu–Se–Lu 133°). Through its 2 Se and 2 S, Cu shares edges with 3 Sr and 4 Lu, and corners with 4 Sr and 2 Cu (Cu–Se–Cu 106°).", "The formation energy is relative to fcc Sr (ferromagnetic in r²SCAN, unlike the real metal; the moments lower that metal by about 8 meV per Sr atom), hcp Lu (ferromagnetic in r²SCAN, unlike the real metal; the moments lower that metal by about 25 meV per Lu atom), fcc Cu, trigonal Se and orthorhombic S₈.", "No moments survive from a start with parallel spins.", "The band gap is indirect, from Γ to the zone-boundary point k = (0, 1, 0). The least direct gap lies at the zone-boundary point k = (0, 1, 0). Here k is in the reciprocal axes of the conventional cell."]}, "run_times": {"relaxation_and_ground_state": ["The learned potential PET-MAD, first guess at the structure, which DFT may not use (12 atoms): 11 s on 4 vCPUs (Intel Xeon).", "r²SCAN single point, 2 runs (12 atoms): 10 s (48 k-points, spin-polarised) and 12 s (180 k-points) on 4 vCPUs (AMD EPYC).", "r²SCAN relaxation (12 atoms, 48 k-points, 6 steps): 13 s on 4 vCPUs (AMD EPYC).", "r²SCAN single point with band energies, 2 runs (12 atoms, 48 k-points): 23 s (bands at 8 k-points) and 49 s (bands at 50 k-points) on 4 vCPUs (Intel Xeon).", "Together these used 7.9 vCPU-minutes."]}}